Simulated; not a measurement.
{"formula": "BaCeAg2Br8", "space_group": "P-1", "property": "spin–orbit splittings at the band edges", "method": {"name": "r²SCAN with spin–orbit coupling", "program": "dft", "known_error": "In our tests on 11 semiconductors with no atom heavier than tellurium, r²SCAN's split-off energies were typically 5% under the measured ones (in Carrier and Wei, arXiv:cond-mat/0403409), while its gaps are usually too narrow, and its spin splittings have had only one test against measurement (Sakano et al., arXiv:1205.3005)."}, "notes": ["The bands, and so the gap, were made self-consistent with spin–orbit coupling, with no atom moved.", "The crystal has an inversion, which with time reversal keeps every level twofold, so no band's spins are split.", "Coordinates of k are in the reciprocal axes of the conventional cell.", "The remaining notes are on the crystal's structure and ground state.", "r²SCAN leaves the 4f electron of trivalent Ce at the Fermi level, which can make an insulator a metal. A partly filled 4f shell has several states in r²SCAN, and a calculation can end in one that is up to 0.1 eV per atom above the lowest.", "r²SCAN+rVV10 puts Cu's and Ag's filled d levels too high, so such a compound's gap is typically 1 to 2 eV too narrow, and can close."], "caution": "The crystal's structure or ground state is in some doubt; see the notes after the results.", "structure": {"cell": {"a": 6.572, "b": 6.95, "c": 9.387, "alpha": 111.45, "beta": 90.89, "gamma": 100.55}, "sites": [["Ag", "2i", 0.5235, 0.7175, 0.1961], ["Ba", "1a", 0, 0, 0], ["Ce", "1b", 0, 0, 0.5], ["Br", "2i", 0.0765, 0.7142, 0.2075], ["Br", "2i", 0.1317, 0.7701, 0.6582], ["Br", "2i", 0.3891, 0.2461, 0.5233], ["Br", "2i", 0.4631, 0.2711, 0.0777]], "relaxed_in": "r²SCAN+rVV10", "starting_structure": "a calculated one from the Alexandria database"}, "values": {"r²SCAN_gap_without_the_coupling_eV": 0.36, "r²SCAN_gap_with_the_coupling_eV": 0.29, "valence_top_at": "zone-boundary point k = (0, 0, 0.5)", "conduction_bottom_at": "zone-boundary point k = (0, 0.5, −0.5)", "valence_spin_splitting_meV": 0, "valence_spin_splitting_coefficient_α_eV_Å": 0, "conduction_spin_splitting_meV": 0, "conduction_spin_splitting_coefficient_α_eV_Å": 0}, "ground_state": {"method": "r²SCAN+rVV10", "program": "dft", "energy_above_hull_meV_per_atom": 67, "magnetic_order": "none"}, "notes_on_the_results": {"notes": ["Without the coupling, neither edge is a threefold level that lies clear of the other bands, so no split-off energy is given.", "The remaining notes are on the crystal's structure and ground state.", "Its Ce comes out tetravalent, with no moment, which is doubtful in a compound without N, O, F or Cl: in our tests Ce was trivalent in all 30 such compounds that had a gap and a measured structure, though most of their formulas ask for that. So the real crystal, if it exists, may have moments on Ce, and then a narrower gap or none, whatever the method's usual error."]}, "run_times": {"this_property": ["r²SCAN single point (12 atoms, 24 k-points): 20 s on 4 vCPUs (Intel Xeon).", "r²SCAN single point (12 atoms, 120 k-points): 29 s on 16 vCPUs (Intel Xeon).", "r²SCAN single point with band energies, 2 runs (12 atoms, 72 k-points): 7 s (bands at 52 k-points) and 28 s (bands at 195 k-points) on 16 vCPUs.", "r²SCAN+SOC single point with band energies (12 atoms, 48 k-points, with a search for the band edges over many further k-points): 40 s on 16 vCPUs (Intel Xeon).", "Together these used 29 vCPU-minutes."]}}